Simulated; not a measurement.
{"fragment": "Mo(HBr)(NH2)Br3", "formula": "MoH3NBr4", "face": "β-Mo₂N(001)", "about": "Part of a network of reactions for the thermal atomic layer deposition of Mo2N on itself. The slab was cut from the crystal at rev-vdW-DF2's lattice (a = 4.244, c = 7.987 Å), and is 10.3 Å thick, with its lowest 67% of atoms held and Mo and N outermost. In rev-vdW-DF2 it had the lowest surface energy of 12 endings with the film's own formula, of 8 low-index faces that aren't polar, each in its smallest cell. In rev-vdW-DF2's tests of this slab with Cl, CO and an adatom, a finer k-mesh than the energies' moved an energy of adsorption by up to 0.03 eV (1.3%), a wider cell (where the site was the same) by 0.01 eV (0.4%), and more held layers by 0.01 eV (0.6%), where the percentages are of those energies' mean size. In rev-vdW-DF2 3.5% of the bulk crystal's phonon modes are imaginary, down to 125i cm⁻¹, so it may distort, though this slab didn't. By that functional's static energies this ending would take up more N wherever the film is stable, so a lone fragment here binds to a face that would probably be partly covered. Vibrations are taken on a rigid slab, so by the reduced mass the stretch of a bond to one of its N, other than H's, can be a quarter or more too low. The film is taken to be this form of the crystal, though it may grow in another, or be amorphous.", "method": "Plane-wave PAW DFT. rev-vdW-DF2 made the structures and vibrations, from starts that learned potentials proposed, and r²SCAN+rVV10, optB88-vdW and RPBE are single points on those structures. optB88-vdW is close kin to rev-vdW-DF2, so their agreement shows little, and RPBE has no dispersion, so it binds large fragments too weakly. A star marks what is adsorbed. Each fragment is alone in its cell on a clean face, where a film that grows is crowded and rough. Energies are electronic, with no zero-point energy unless they say so. The slab is Mo72N36, with its lowest 72 atoms held, in a cell of 1.08 nm² by 27.5 Å, with a dipole correction. Its k-mesh is 2×2 shifted for structures and 3×3 shifted for energies, which are extrapolated from a Gaussian smearing of 0.2 eV. Each energy had a search for lower electronic states. rev-vdW-DF2's also tested for a magnet, and the other methods have spin only where it found one. Free molecules and solids were relaxed in rev-vdW-DF2 too, in cells and meshes of their own, and each method has one cutoff for them and the slab. Atoms count as bonded within 1.22 times the sum of their covalent radii plus 0.1 Å, and hollows of different stacking aren't told apart. Wavenumbers are with the slab held still, so by the reduced mass the stretch of a bond to one of its atoms is too low, by up to about half where that atom is much the lighter.", "search": "The learned potential PET-MAD relaxed 112 starts, which were made by docking it at random sites. It then tried 96 changes to the lowest. Another learned potential relaxed 144 more starts. DFT relaxed 3 of the proposed structures.", "known_errors": ["Against 9 binding energies of H, O and small molecules on Ru, Rh and Ir, derived from measurements, the mean absolute error was 0.33 eV (29% of the mean size) in rev-vdW-DF2, 0.49 (43%) in r²SCAN+rVV10, 0.33 (29%) in optB88-vdW and 0.29 (25%) in RPBE. In rev-vdW-DF2, all of them were too strong. RPBE's error is mostly that of NH₃ and two alkanes, which it binds too weakly or not at all. In rev-vdW-DF2, 7 differences between them of over 0.2 eV (0.61 on average) were 25% off, and 100% had the right sign. So rev-vdW-DF2 missed our pass mark (0.2 eV and 25%, with differences under 50% off and 85% right in sign). Trends between faces are barely tested. No measured case had a halogen, a precursor or a large ligand, or was on Mo or a compound.", "In all 26 whole reactions that were checked against tabulated enthalpies (of metal halides, carbonyls and RuO₄), all four methods put the way from the gaseous precursor to the film too far uphill, by a mean 1.6 to 1.9 eV a molecule (47% to 57% of the mean size). Their spread doesn't show this error, and how it's shared among the steps is unknown.", "A random 75 early fragments were searched again, about three times as hard and from another seed. In rev-vdW-DF2 that found a state over 0.1 eV lower (3% of a mean formation energy) in 6 of them, by at most 0.8 eV. The larger ones among them had had about 50 to 65 starts on PET-MAD, where later ones have 112."], "first_starts_that_became_something_else_on_PET-MAD": {"Mo(NH2)Br3* + Br* + H*": 37, "Mo(NH2)Br4* + H*": 18, "Mo(NH2)Br2* + 2 Br* + H*": 8, "Mo(NH3)Br4*": 7, "others": 10}, "formation_energy_eV": {"reaction": "Mo(solid) + 4 HBr(g) + NH3(g) → Mo(HBr)(NH2)Br3* + 2 H2(g)", "rev-vdW-DF2": -6.61, "r²SCAN+rVV10": -7.46, "optB88-vdW": -6.92, "RPBE": -4.15, "range": "3.31 eV, 53% of their mean size (0.85 eV without RPBE)", "signs": "agree"}, "in_rev-vdW-DF2": {"bonded": "Mo to 4 Mo; Br to 1 Mo (×3); N to 1 Mo", "bonds_to_the_slab_Å": {"Mo1–Mo(s)": [2.88, 2.88, 2.93, 2.93], "Br4–Mo(s)": [2.61], "Br5–Mo(s)": [2.62], "Br6–Mo(s)": [2.61], "N7–Mo(s)": [2.13]}, "own_bonds_Å": {"Mo1–Br2": 2.86, "Br2–H3": 1.45, "Mo1–Br4": 2.62, "Mo1–Br5": 2.63, "Mo1–Br6": 2.64, "Mo1–N7": 2.1, "N7–H8": 1.03, "N7–H9": 1.03}, "bader_charge_e": -1.01, "bader_charges_e": {"Mo1": 0.92, "Br2": -0.09, "H3": 0.14, "Br4": -0.51, "Br5": -0.52, "Br6": -0.52, "N7": -1.14, "H8": 0.35, "H9": 0.35}, "work_function_eV": {"clean": 4.15, "with_it": 3.65}, "d_band_centre_of_the_bonded_atoms_when_clean_eV": -0.3, "moment_of_the_cell_μB": 0.57, "largest_move_of_a_slab_atom_Å": 0.14, "wavenumbers_cm-1": "37 39 53 63 71 77 94 99 128 141 143 154 169 186 201 203 215 347 431 515 644 770 778 1489 2400 3303 3380", "poses_and_their_eV_above_it_on_the_structures_mesh": [["Mo to 4 Mo; Br to 1 Mo (×3); N to 1 Mo", 0.0], ["Mo to 4 Mo; Br to 1 Mo (×3); N to 1 Mo", 0.03]], "structure_Å": "Mo1 0.00 0.00 1.81; Br2 -0.23 -0.05 4.66; H3 0.81 -1.02 4.90; Br4 1.84 1.81 2.29; Br5 1.77 -1.87 2.35; Br6 -1.86 1.79 2.34; N7 -1.49 -1.47 1.90; H8 -1.21 -2.37 2.31; H9 -2.39 -1.19 2.31; Mo(s) -1.49 -1.48 -0.23; Mo(s) 1.47 1.46 -0.27; Mo(s) -1.47 1.42 -0.21; Mo(s) 1.41 -1.48 -0.21"}, "doubts": ["Some of these results are doubtful; see the notes after them."], "notes_on_the_results": {"doubts": ["It has a moment in r²SCAN+rVV10 that differs from rev-vdW-DF2's by over 2 μB, so that energy may include the slab's own magnetism.", "In DFT 1 of its 3 starts didn't stay whole, and the lowest of those became Mo(HBr)(NH2)Br2* + Br*, so this minimum may be a high and short-lived one, whose energy is no guide to how strongly the face binds it."]}, "run_times": ["a search for a fragment's poses with the learned potential PET-MAD (117 atoms): 1,251 s on 16 vCPUs (Intel Xeon).", "relaxations with a learned potential, and not DFT (117 atoms): 20 s on one shared H100.", "rev-vdW-DF2 relaxation of a slab, 4 runs (108 to 117 atoms): 56 to 1,048 s each on 16 vCPUs (AMD EPYC, Intel Xeon).", "rev-vdW-DF2 single point on a slab, with a search for lower electronic states, 2 runs (108 atoms): 31 to 1,487 s each on 16 vCPUs (AMD EPYC, Intel Xeon).", "r²SCAN+rVV10 single point on a slab, with a search for lower electronic states (108 atoms): 227 s on 16 vCPUs (AMD EPYC).", "optB88-vdW single point on a slab, with a search for lower electronic states (108 atoms): 95 s on 16 vCPUs (Intel Xeon).", "RPBE single point on a slab, with a search for lower electronic states (108 atoms): 122 s on 16 vCPUs (Intel Xeon).", "rev-vdW-DF2 single point on a slab, with a search for lower electronic states (117 atoms): 238 s on 32 vCPUs (AMD EPYC).", "rev-vdW-DF2 force constants of an adsorbate by finite differences in the DFT code, 2 runs (117 atoms): 1,317 to 2,044 s each on 16 vCPUs (AMD EPYC, Intel Xeon).", "r²SCAN+rVV10 single point on a slab, with a search for lower electronic states (117 atoms): 1,588 s on 32 vCPUs (AMD EPYC).", "optB88-vdW single point on a slab, with a search for lower electronic states (117 atoms): 187 s on 32 vCPUs (AMD EPYC).", "RPBE single point on a slab, with a search for lower electronic states (117 atoms): 395 s on 32 vCPUs (Intel Xeon)."]}